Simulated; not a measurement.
{"formula": "CuBSe2", "space_group": "I-42d", "property": "lattice thermal conductivity", "of": {"temperature_K": 600}, "method": {"name": "the phonons' Boltzmann equation with three-phonon, four-phonon and isotope scattering, and wave-like tunnelling between branches, on forces from r²SCAN", "program": "The DFT code, phono3py 4.13 and FourPhonon 1.3, with our own scripts for the force constants", "known_error": "In our test of r²SCAN near 300 K on 44 crystals that are bonded in three dimensions, it lay typically 13% above single crystals' measured values and 50% above polycrystals', and one in ten was off by a factor of 2."}, "notes": ["The crystal is taken as perfectly ordered, and any mixing of its elements on one kind of site, as in a solid solution, would usually lower the conductivity, and greatly if their masses differ widely.", "The conductivity is a mean over directions, for the perfect lattice as it is at 0 K, whether or not that survives to this temperature.", "The force constants were fitted to the forces in 140 randomly displaced supercells, with Born charges found by perturbation theory with r²SCAN.", "The strongest bonds set the cubic forces' share, which says little of a loosely held atom.", "The carriers' medians are weighted by the heat that each mode carries, and that of the free path needn't be the product of the other two. These medians follow whichever modes still carry the heat, so more scattering can raise them.", "Branches are counted from the lowest at each wavevector.", "The phonons' mesh has 1,210 wavevectors, and a listed mode's share of the heat is that of all its equivalent wavevectors together. The modes nearest Γ also stand for the longer waves that the mesh misses, so their shares, and those of the lowest frequencies, depend on the mesh.", "Tunnelling between branches is in the conductivity, and is left out of the shares of the heat and of the medians. Tunnelling isn't calculated again for any figure in grains, with one isotope or without four-phonon scattering.", "The grains' walls are taken to scatter every phonon.", "Wavevectors q are in the reciprocal axes of the conventional cell.", "The remaining notes are on the crystal's structure and ground state.", "r²SCAN puts Cu's and Ag's filled d levels too high, so such a compound's gap is typically 0.6 to 1.1 eV too narrow, and can close."], "values": {"conductivity_W_per_m_K": 3.4, "conductivity_by_axis_W_per_m_K": {"a": 3.3, "b": 3.3, "c": 3.6}, "isotopically_pure_conductivity_W_per_m_K": 3.5, "conductivity_in_100_nm_grains_W_per_m_K": 2.3, "lattice_thermal_diffusivity_mm2_per_s": 1.5, "isochoric_heat_capacity_MJ_per_m3_K": 2.34, "heat_carriers": {"median_free_path_nm": 43, "median_speed_km_per_s": 2.7, "median_lifetime_ps": 14, "percent_of_heat_capacity_that_carries_half_the_heat": 0.5}, "frequency_below_which_heat_is_carried_cm-1": {"50%": 46, "90%": 153}, "percent_of_heat_by_frequency_cm-1": {"0 to 20": 2, "20 to 40": 38, "40 to 60": 27, "60 to 80": 15, "80 to 100": 4, "100 to 120": 2, "120 to 140": 0, "140 to 160": 3, "160 to 180": 3, "180 to 200": 1, "over 200": 5}, "percent_of_heat_by_branch": {"1": 34, "2": 27, "3": 23, "4": 1, "5": 3, "6": 1, "7 to 24": 12}, "modes_that_carry_the_most_heat": [{"branch": 3, "at": "q = (0, 0, 1/5)", "equivalent_wavevectors": 2, "frequency_cm-1": 33, "speed_km_per_s": 4.7, "lifetime_ps": 69, "percent_of_heat": 5.3}, {"branch": 3, "at": "q = (1/11, 0, 0)", "equivalent_wavevectors": 4, "frequency_cm-1": 29, "speed_km_per_s": 5.0, "lifetime_ps": 38, "percent_of_heat": 5.2}, {"branch": 1, "at": "q = (1/11, 0, 1/5)", "equivalent_wavevectors": 8, "frequency_cm-1": 22, "speed_km_per_s": 2.5, "lifetime_ps": 70, "percent_of_heat": 4.6}, {"branch": 3, "at": "q = (1/11, 0, 1/5)", "equivalent_wavevectors": 8, "frequency_cm-1": 48, "speed_km_per_s": 5.0, "lifetime_ps": 14, "percent_of_heat": 3.8}, {"branch": 2, "at": "q = (1/11, 0, 0)", "equivalent_wavevectors": 4, "frequency_cm-1": 21, "speed_km_per_s": 3.5, "lifetime_ps": 55, "percent_of_heat": 3.5}, {"branch": 2, "at": "q = (1/11, 0, 1/5)", "equivalent_wavevectors": 8, "frequency_cm-1": 31, "speed_km_per_s": 3.3, "lifetime_ps": 21, "percent_of_heat": 2.4}, {"branch": 1, "at": "q = (1/11, 0, 0)", "equivalent_wavevectors": 4, "frequency_cm-1": 19, "speed_km_per_s": 3.4, "lifetime_ps": 39, "percent_of_heat": 2.4}, {"branch": 2, "at": "q = (1/11, 1/11, 1/5)", "equivalent_wavevectors": 8, "frequency_cm-1": 31, "speed_km_per_s": 2.8, "lifetime_ps": 26, "percent_of_heat": 1.9}], "heat_capacity_weighted_anharmonic_linewidth_percent_of_frequency": 3.1, "cubic_forces_at_classical_thermal_displacements_percent_of_harmonic": 24, "four_phonon_percent_of_heat_carrying_phonons_scattering": 13, "tunnelling_percent_of_conductivity": 7}, "structure": {"cell": {"a": 5.287, "c": 9.67}, "sites": [["Cu", "4a", 0, 0, 0], ["B", "4b", 0, 0, 0.5], ["Se", "8d", 0.2964, 0.25, 0.125]], "relaxed_in": "r²SCAN", "starting_structure": "a calculated one from the Materials Project"}, "ground_state": {"method": "r²SCAN", "program": "dft", "energy_above_hull_meV_per_atom": 42, "magnetic_order": "none"}, "notes_on_the_results": {"notes": ["The conductivity would be 14% higher without four-phonon scattering, and unchanged in the relaxation-time approximation.", "Our own correction for the longest sound waves, which phono3py's mesh samples poorly, gives 15% of the conductivity.", "A separate calculation of its harmonic spectrum, by frozen waves, found no imaginary mode at its own wavevectors."]}, "run_times": {"this_property": ["Drawing of randomly displaced supercells: 1 s on 4 vCPUs (AMD EPYC).", "r²SCAN single point, 46 runs: from 11 s (24 atoms, 32 k-points) to 79 s (40 atoms, 12 k-points) on 16 vCPUs, summing to 20 min.", "r²SCAN single point, 98 runs: from 15 s (24 atoms, 12 k-points) to 92 s (40 atoms, 9 k-points) on 4 vCPUs, summing to 63 min.", "r²SCAN DFPT permittivity and Born charges with their ground state (8 atoms, 5×5×5 k-mesh, 6×6×6 k-mesh for the field's response in a reduced basis): 3.0 min on 4 vCPUs (AMD EPYC).", "phono3py and FourPhonon, phonon Boltzmann transport with three-phonon scattering and randomly sampled four-phonon processes, after a fit of force constants to given forces (8 atoms, 1,210 three-phonon q-points): 3.2 min on 16 vCPUs (AMD EPYC).", "Together these used 10 vCPU-hours."]}}